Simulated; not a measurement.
{"formula": "Pd6TeSe", "space_group": "Amm2", "property": "electric field gradients and quadrupole couplings", "method": {"name": "r²SCAN", "program": "dft", "known_error": "In our tests on 74 crystals, 83 quadrupole couplings of various elements lay typically 10% from the measured ones, and within 25% four times in five, though small ones can be far off."}, "notes": ["The gradients are for atoms at rest. Vzz is the tensor's principal value of largest size. A site's number counts its element's sites in the structure's order.", "Spin–orbit coupling is left out, which can move the gradients at and beside Te. In our tests it moved some heavy elements' by next to nothing, and Bi's in Bi₂Se₃ by over half."], "caution": "Some of these results are doubtful; see the notes after them.", "structure": {"cell": {"a": 4.03, "b": 7.229, "c": 9.07}, "sites": [["Pd", "2a", 0, 0, 0], ["Pd", "2b", 0.5, 0, 0.2123], ["Pd", "4d", 0, 0.2048, 0.7195], ["Pd", "4e", 0.5, 0.2197, 0.4909], ["Te", "2a", 0, 0, 0.4078], ["Se", "2b", 0.5, 0, 0.8142]], "relaxed_in": "r²SCAN", "starting_structure": "a calculated one from the Alexandria database"}, "values": {"sites": {"Pd1": {"Vzz_1e21_V_per_m2": null}, "Pd2": {"Vzz_1e21_V_per_m2": null}, "Pd3": {"Vzz_1e21_V_per_m2": null}, "Pd4": {"Vzz_1e21_V_per_m2": null}, "Te": {"Vzz_1e21_V_per_m2": 6.33, "asymmetry": 0.31}, "Se": {"Vzz_1e21_V_per_m2": -7.73, "asymmetry": 0.35, "Vzz_axis": "along c"}}}, "ground_state": {"method": "r²SCAN", "program": "dft", "energy_above_hull_meV_per_atom": 65, "magnetic_order": "none"}, "notes_on_the_results": {"notes": ["In 10²¹ V/m², Vzz comes out as −2.51 (asymmetry 0.21) at Pd1, −3.23 (asymmetry 0.35) at Pd2, −3.8 (asymmetry 0.16) at Pd3 and −4.17 (asymmetry 0.17) at Pd4. That isn't given as a value, since it's what is left of large parts that cancel, on which our codes have disagreed.", "By Löwdin's projections, Se's p orbital along the axis of Vzz holds 1.46 electrons, and the two across it 1.39 each on average. These counts move charge from anions to cations, so they compare only between sites with like neighbours, and to about 0.03 electron. In our tests an imbalance of under 0.2 electron followed the gradient poorly.", "At Te, a coarser mesh of k-points may change the gradient by up to a quarter, or by 0.04 × 10²¹ V/m² where it is small."]}, "run_times": {"this_property": ["r²SCAN single point with electric field gradients, 2 runs (8 atoms): 27 s (1,458 k-points) and 50 s (2,880 k-points) on 16 vCPUs (AMD EPYC).", "r²SCAN single point (8 atoms, 686 k-points): 68 s on 4 vCPUs (AMD EPYC).", "Together these used 25 vCPU-minutes."]}}